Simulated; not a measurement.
{"formula": "ScHf3Si4", "space_group": "Pm", "property": "surface energy and work function", "of": {"face": "(0 0 1)", "terminations": ["half a plane of Sc, with Si at 0.94 Å beneath it as cut", "half a plane of Sc, with Hf at 1.05 Å beneath it as cut"]}, "method": {"name": "r²SCAN on a slab", "program": "dft", "known_error": "In our r²SCAN tests, work functions were 0.2 eV too low on average and up to 0.7 (37 faces of 16 crystals), and five elements' mean surface energies within 21% of measurement; compounds' are untested."}, "notes": ["The surface stress is rough: in our test on one face of a metal, it went from 0.8 to 1.9 N/m with the mesh and the thickness.", "The cut leaves half of one plane on each side, and a face that ends in a whole plane can have very different values.", "The slab's two sides differ, so its energy and stress are their means, and any pair of numbers is in the order of the terminations.", "The slab is bare and stoichiometric. A learned potential (PET-OMat) chose its cut and starting positions, from which r²SCAN relaxed it, with its middle held. A reconstruction may have been missed, and no other thickness was tried.", "The values leave out spin–orbit coupling."], "structure": {"cell": {"a": 5.259, "b": 3.728, "c": 6.987, "beta": 90.35}, "sites": [["Sc", "1a", 0, 0, 0], ["Hf", "1a", 0.254, 0, 0.5013], ["Hf", "1b", 0.4981, 0.5, 0.1495], ["Hf", "1b", 0.7486, 0.5, 0.6443], ["Si", "1a", 0.514, 0, 0.8653], ["Si", "1a", 0.7368, 0, 0.3663], ["Si", "1b", 0.0121, 0.5, 0.2829], ["Si", "1b", 0.2348, 0.5, 0.7825]], "relaxed_in": "r²SCAN", "starting_structure": "a calculated one from the Materials Project", "slab": {"atoms": 32, "thickness_A": 14.0, "surface_cell": {"a": 3.73, "b": 10.52, "gamma": 90.0}}}, "values": {"mean_surface_energy_J_per_m2": 2.29, "work_function_eV": [3.4, 3.56], "mean_tensile_surface_stress_averaged_over_directions_N_per_m": 1.4, "outer_atoms_move_out_from_slab_middle_A": [{"Sc": -0.21}, {"Sc": -0.11}]}, "ground_state": {"method": "r²SCAN", "program": "dft", "energy_above_hull_meV_per_atom": 13, "magnetic_order": "none"}, "notes_on_the_results": {"notes": ["The cut breaks 17.8 Sc–Si (2.71 to 2.92 Å), 15.3 Hf–Si (2.73 to 2.91 Å) and 15.3 Sc–Hf (3.37 to 3.40 Å) bonds per nm², for the two new faces together.", "Another cut of this face gives 2.21 J/m², as the mean of its two sides."]}, "run_times": {"this_property": ["The learned potential PET-OMat, first guess at the structure, which DFT may not use (8 atoms): 10 s on 4 vCPUs (Intel Xeon).", "The learned potential PET-OMat, screening and relaxations of candidate slabs, 3 runs (at most 112 atoms): from 43 s (1 face) to 2.5 min (15 faces) on 16 vCPUs, summing to 3.9 min.", "r²SCAN relaxation in a fixed cell (40 atoms, 28 k-points, cell with vacuum, 6 steps): 6 s on one H100 GPU.", "r²SCAN single point (40 atoms, 66 k-points, cell with vacuum): 7 s on one H100 GPU.", "r²SCAN single point (8 atoms, 1,716 k-points): 35 s on 16 vCPUs (AMD EPYC).", "r²SCAN single point (8 atoms, 1,560 k-points): 90 s on 4 vCPUs (Intel Xeon 6975P-C).", "r²SCAN relaxation in a fixed cell, 2 runs (cell with vacuum): 24 s (16 atoms, 70 k-points, 5 steps) and 90 s (32 atoms, 40 k-points, 6 steps) on 16 vCPUs.", "r²SCAN relaxation in a fixed cell (24 atoms, 60 k-points, cell with vacuum, 6 steps): 2.0 min on 4 vCPUs (Intel Xeon 6975P-C).", "r²SCAN single point, 5 runs: from 15 s (16 atoms, 165 k-points, cell with vacuum) to 2.0 min (32 atoms, 90 k-points, cell with vacuum) on 16 vCPUs, summing to 4.3 min.", "Together these used 3.1 vCPU-hours and 13 s of an H100.", "These runs were for 4 cuts of its faces together."]}}